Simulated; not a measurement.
{"formula": "CaMoO3(SeO3)", "space_group": "P-1", "property": "spin–orbit splittings at the band edges", "method": {"name": "r²SCAN with spin–orbit coupling", "program": "dft", "known_error": "In our tests on 11 semiconductors with no atom heavier than tellurium, r²SCAN's split-off energies were typically 5% under the measured ones (in Carrier and Wei, arXiv:cond-mat/0403409), while its gaps are usually too narrow, and its spin splittings have had only one test against measurement (Sakano et al., arXiv:1205.3005)."}, "notes": ["The bands, and so the gap, were made self-consistent with spin–orbit coupling, with no atom moved.", "The crystal has an inversion, which with time reversal keeps every level twofold, so no band's spins are split.", "Coordinates of k are in the reciprocal axes of the conventional cell.", "The remaining notes are on the crystal's structure and ground state.", "The gap in r²SCAN is typically 20 to 30% too narrow, by our tests."], "values": {"r²SCAN_gap_without_the_coupling_eV": 2.46, "r²SCAN_gap_with_the_coupling_eV": 2.45, "valence_top_at": "zone-boundary point k = (0.5, 0.5, 0.5)", "conduction_bottom_at": "zone-boundary point k = (0, 0.5, 0)", "valence_spin_splitting_meV": 0, "valence_spin_splitting_coefficient_α_eV_Å": 0, "conduction_spin_splitting_meV": 0, "conduction_spin_splitting_coefficient_α_eV_Å": 0}, "structure": {"cell": {"a": 6.659, "b": 7.121, "c": 10.443, "alpha": 80.35, "beta": 77.92, "gamma": 89.06}, "sites": [["Ca", "2i", 0.1551, 0.2126, 0.1616], ["Ca", "2i", 0.2549, 0.359, 0.4905], ["Mo", "2i", 0.324, 0.0394, 0.8016], ["Mo", "2i", 0.3358, 0.536, 0.8024], ["Se", "2i", 0.1347, 0.6913, 0.2122], ["Se", "2i", 0.2194, 0.8581, 0.5203], ["O", "2i", -0.0001, 0.8962, 0.1954], ["O", "2i", 0.0095, 0.4778, 0.8304], ["O", "2i", 0.025, 0.1841, 0.394], ["O", "2i", 0.0814, 0.6218, 0.3791], ["O", "2i", 0.2174, 0.7814, 0.8283], ["O", "2i", 0.2792, 0.072, 0.9641], ["O", "2i", 0.3024, 0.0335, 0.5959], ["O", "2i", 0.3262, 0.4357, 0.9637], ["O", "2i", 0.3401, 0.6527, 0.5809], ["O", "2i", 0.3578, 0.3116, 0.7232], ["O", "2i", 0.4061, 0.3854, 0.2494], ["O", "2i", 0.4192, 0.0152, 0.2292]], "relaxed_in": "r²SCAN", "starting_structure": "a guess, made by putting other elements into another crystal's structure, and relaxing or resizing it with learned potentials"}, "ground_state": {"method": "r²SCAN", "program": "dft", "energy_above_hull_meV_per_atom": 0, "magnetic_order": "none"}, "notes_on_the_results": {"notes": ["Without the coupling, neither edge is a threefold level that lies clear of the other bands, so no split-off energy is given."]}, "run_times": {"this_property": ["r²SCAN+SOC single point with band energies (36 atoms, 24 k-points, with a search for the band edges over many further k-points): 40 s on 16 vCPUs (AMD EPYC)."]}}